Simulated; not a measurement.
{"film": "Ru", "face": "Ru(0001)", "precursor": "Ru(CO)5", "co_reactants": ["CH3OH"], "about": "A calculated cycle of thermal atomic layer deposition (ALD), in growth on one face of the film itself, so it says nothing of nucleation on another material. Its values are calculated, and use a measurement only where they say so. The precursor and the process may never have been tried, and volatility wasn't calculated. * marks an adsorbed species, (g) a gas and (s) a solid. Formulas show which atoms are joined, and no multiple bonds.", "caveat": "In rev-vdW-DF2's tests of this slab with Cl, CO and an adatom, a finer k-mesh than the energies' moved an energy of adsorption by up to 0.01 eV (0.5%), a wider cell (where the site was the same) by 0.01 eV (0.6%), and more held layers by 0.07 eV (3.3%), where the percentages are of those energies' mean size.", "series": ["Thermal ALD on Ru(0001) with CH3OH, in which the metal's precursor changes", "Thermal ALD on Ru(0001) from Ru(CO)5, in which the co-reactant changes", "Thermal ALD from Ru(CO)5 and CH3OH, in which the film or its face changes"], "conditions": "Ru(CO)5 at 10 Pa for 2 s, then CH3OH at 100 Pa for 10 s, each followed by 5 s in vacuum.", "method": {"slab": "The slab was cut from the crystal at rev-vdW-DF2's lattice (a = 2.711, c = 4.276 Å), and is 6.4 Å thick, with its lowest 50% of atoms held.", "dft": "Plane-wave PAW DFT in our DFT code. Each adsorbed fragment and each step was calculated alone on a slab about 11 to 14 Å wide. Learned potentials proposed poses and paths, and rev-vdW-DF2 gave the structures and the adsorbates' harmonic vibrations. r²SCAN+rVV10, optB88-vdW and RPBE are single points on those. optB88-vdW is close kin to rev-vdW-DF2, so their agreement shows little. RPBE has no dispersion, and can leave a molecule unbound on those structures, which acts as a false barrier to its landing, so its kinetics means little for bulky precursors.", "network": "The steps were listed by rule: the loss of each ligand, the scissions of small fragments, chosen transfers of H and of ligands, and the ways to volatile products. A step outside that list may be faster. A metal complex or silane that any of our cycles doses is taken only in the pose in which it lands, even where a step makes it on the face. Some have a form that is lower by 0.2 to about 2 eV, so such a step can be far too slow. No step here joins C* to C2*, which can matter. ", "rates": "Harmonic transition-state theory, on the adsorbates' own modes less a saddle's lowest, with those under 50 cm⁻¹ raised to that, and ideal gases with their full entropy. There's no tunnelling, and equivalent paths count once. Diffusion and a molecule's landing in its adsorbed state are assumed to have no barrier. An atom joins or leaves a solid, with no barrier, as a bare adatom. On a flat face a lone one usually lies well above the solid, so the last ligand may leave more easily at a real step or island. A metal atom can also do so with one of the face's O, as at a kink, and in a further run with one halogen. Either can give etching, which may or may not be real. Where DFT's layers of a compound film's own elements, or of Al or Zn, gather into islands, atoms also pass straight between those and the solids, which can speed etching as well as growth, though a step's values are a lone adatom's. Other atoms first have to leave theirs.", "simulation": "Our own mean-field rate equations, with 15 sites a nm² and nothing fitted to measurements, ran from the clean face for up to 100 cycles. Residues can go on building up for thousands, so even a growth that isn't marked as still changing may later fall, or stop. By-products never return, one with a metal, Si or B but no C or H leaves no faster than its vapour pressure in that functional allows (where it isn't also a reactant, and the calculated solids and 100 Pa of O2 can make it up; RPBE's is often many powers of ten above the others', and can give false etching), and the face keeps its structure. In a cycle, residues stay on top and block the face, and a solid that their chemical potentials favour is only noted. The precursor was also run by itself, on the steps that all its cycles on this face share, and once more with its metal's carbides, nitrides, oxides and phosphides free to grow and one atomic layer of the film within reach. Any carbon of its own can also become graphite, with no barrier, in a third such run, and in no other. In those three its own O, and its N except on a nitride, are crowded as its other fragments are. No other solid has a surface of its own, so the model can miss the growth of an oxide that ends a real window. The cycles ended sooner only where they repeated exactly, or were very slow to integrate. Any others are marked as still changing if their deposit varied by over 5% plus 0.005 atoms a nm² in the last 30, unless they swing. A swing's mean can depend on the time steps. Bare foreign adatoms that are under 1e-20 a site name no solid, unless the face also holds islands of them, or bare carbon chains.", "crowding": "A fragment's binding weakens as in DFT's layers of it, or of one with the same two or more atoms other than H, and steeply beyond the densest, which a small cell can make too sharp for a large ligand. Any other, and NH3, is raised by the layer's spreading pressure times its van der Waals footprint, and if it's volatile by at most its binding. Any attraction in DFT's layers is left out, unless single atoms gather into islands. A gas with a calculated vapour pressure counts as volatile above 1e-4 Pa, a sharp switch that can itself start or stop the growth. Only this cycle's own layers lend their curves, so another cycle on this face may crowd the same fragment differently. A molecule that may lie on top of the layer takes almost no room, so one that evaporates slowly can pile up past a layer. A metal complex's saddle is raised as its reactants are, and any other by the mean of its two sides. There are no hydrogen bonds between unlike species, so NH3 and H2O are hindered too much. In 5678 of our rev-vdW-DF2 calculations of a fragment or a saddle in a layer of another, made after this rule was chosen, the mean rise was 0.52 eV, and 0.80 eV by this rule, whose mean error was 0.50 eV (77% of the rises' mean size). 40% of those layers were of O, CO, Cl or F, and 75% on pure metals. A full layer can jam, since a step's products need their whole size in it, which can give a false lack of growth. Growth can be very sensitive to those sizes: making one residue 7% smaller cut one cycle's a hundredfold, and giving fragments that differ only in H their own sizes, in place of one, moved some onsets by over 200 K, in several functionals alike. The model also assumes that H crowds only H, that bare metal atoms crowd only each other, that a co-reactant's own O, N, halogen, Si, B, Al or Zn species crowd only each other (but for O beside a halide or oxide precursor), and that all the rest crowd each other. In DFT's layers those groups do crowd each other. The assumption stands in for a real layer's defects and for reactions on top of it, so the groups' amounts can add up to more than a real face holds. One further run has a single group."}, "checks_against_measurements": ["This model missed our pass mark against published processes (70% of each outcome right, and temperatures within 50 K, better than guessing their median and 75% in order). So did an earlier version, whose cases guided its changes. It ran at its own doses, on flat faces, and is fitted to no case, but wasn't built blind to any. Growth counted, self-limited or not, at any temperature that the paper tried, unless one foreign solid stayed favoured. The figures are rev-vdW-DF2's. Its new cases are too few for a pass. Of 6 processes that grew the metal, it grew it in 3, but all of those are just old cases with one more dose. In 6 that grew an oxide or a nitride, it grew no metal, but nothing else either. For 7 precursors, its temperatures of decomposition were a mean 219 K from the published ones (42% of the absolute temperature; +162 K with its sign), or 120 K (23%; +40 K) if their carbon can become graphite, against 85 K for guessing their median. Many of the published ones are only upper bounds, and one is disputed. On the old cases, which are no test of the changes, it grew the metal in 19 of the 24 that did (RPBE in 4, and rev-vdW-DF2 in 2 if every adsorbate crowds every other), and wrongly in 3 of the 11 that didn't. It was off by 78 K (16%; +58 K) in 18 lowest reported temperatures of growth, against 47 K for guessing, and by 267 K (50%; +255 K) in 8 of decomposition, or 126 K (24%; +37 K) with graphite, against 86 K. Temperatures outside 50 to 650 °C count as those ends, and without graphite 9 of the 15 precursors didn't decompose below 650 °C. Most of the processes that grew the metal burn the ligands of Ru, Rh or Ir, and none confirms the model's growth from a chloride, or of a silicide or an aluminide.", "Against the tabulated enthalpies of 26 whole reactions of 12 precursors (halides, carbonyls and RuO₄), for each molecule of precursor, the mean absolute error was 1.57 eV (47% of the mean size) in rev-vdW-DF2, 1.59 (47%) in r²SCAN+rVV10, 1.94 (57%) in optB88-vdW and 1.76 (52%) in RPBE. Every one was too far uphill in every method, so the methods' spread doesn't show this error. VASP repeated three of them in all but RPBE, and was a further 0.05 to 0.36 eV uphill (2% to 13% of the error). In rev-vdW-DF2, 93 differences between them of over 0.3 eV (5.1 on average) were 15% off, and 95% had the right sign. So rev-vdW-DF2 missed our pass mark (0.5 eV and 15%). For 3 that burn two precursors' ligands, the mean absolute error was 5.53 eV (8.9% of the mean size) in rev-vdW-DF2, 4.46 (7.1%) in r²SCAN+rVV10, 5.67 (9.1%) in optB88-vdW and 4.88 (7.8%) in RPBE. So rev-vdW-DF2 missed our pass mark (the same).", "Against 15 barriers of small molecules on Ru, Rh, Ir and NiAl, derived from measurements (three are those of functionals that match molecular beams, one of them RPBE), the mean absolute error was 0.41 eV (46% of the mean size) in rev-vdW-DF2, 0.50 (55%) in r²SCAN+rVV10, 0.35 (39%) in optB88-vdW and 0.16 (18%) in RPBE. On average rev-vdW-DF2 put the 7 from the gas 0.56 eV (77%) too low, the 5 splittings on the surface 0.29 eV (31%) too low and the 3 recombinations 0.28 eV (22%) too high. In rev-vdW-DF2, 29 differences between them of over 0.2 eV (0.87 on average) were 58% off, and 86% had the right sign. So rev-vdW-DF2 missed our pass mark (0.2 eV and 25%, with differences under 50% off and 85% right in sign). RPBE met it. Trends between faces are barely tested. No measured case had a halogen, a precursor or a large ligand, or was on Mo or a silicide.", "Against 9 binding energies of H, O and small molecules on Ru, Rh and Ir, derived from measurements, the mean absolute error was 0.33 eV (29% of the mean size) in rev-vdW-DF2, 0.49 (43%) in r²SCAN+rVV10, 0.33 (29%) in optB88-vdW and 0.29 (25%) in RPBE. In rev-vdW-DF2, all of them were too strong. RPBE's error is mostly that of NH₃ and two alkanes, which it binds too weakly or not at all. In rev-vdW-DF2, 7 differences between them of over 0.2 eV (0.61 on average) were 25% off, and 100% had the right sign. So rev-vdW-DF2 missed our pass mark (0.2 eV and 25%, with differences under 50% off and 85% right in sign). Trends between faces are barely tested. No measured case had a halogen, a precursor or a large ligand, or was on Mo or a compound."], "this_network": {"fragments": 38, "steps": {"with a saddle": 56, "with no saddle on their lowest proposed path": 2, "with an estimated top": 1}, "layers": 10}, "how_steps_are_given": "Each functional's list is the reaction energy and the barrier (electronic, in eV), and log10 of the rate constant per second at 200, 300 and 400 °C. All are for the bare face, and count from reactants that lie apart, so crowding changes them. A rate is the constant times each reactant's coverage, and a landing's is for one site at its dose's pressure. The bonds and the prefactor are rev-vdW-DF2's, and the prefactor goes with the electronic barrier at 300 °C. The lists of fastest steps rank only scissions, chosen transfers and desorption, and not additions or most other reverse steps, which may be faster.", "cycle": {"simulation": "rev-vdW-DF2's at 75 °C", "outcome": "unlimited growth", "its last cycle's balance for each Ru atom, to two figures, without traces but with side reactions, which an endless supply of gas can make huge": "Ru(CO)5(g) → Ru(s) + 5 CO(g)", "route": "One closed route along that cycle's net flows, for one unit of Ru. Others run beside it, so its net reaction needn't be the balance. On balance this route takes up no CH3OH.", "net": {"reaction": "Ru(CO)5(g) → Ru(s) + 5 CO(g)", "electronic energy, and free energy at 200, 300 and 400 °C with each gas at 1 bar, in eV": {"rev-vdW-DF2": [3.42, 0.5, -0.06, -0.6], "r²SCAN+rVV10": [3.63, 0.71, 0.15, -0.39], "optB88-vdW": [3.33, 0.4, -0.15, -0.7], "RPBE": [3.18, 0.25, -0.3, -0.85]}, "agreement": "The functionals disagree on the sign at 300 °C, where they differ by up to 0.45 eV, or 273% of its mean size.", "by_other_methods": {"about": "Enthalpy at 298 K, partly from measurement. The gases and the solid's free atoms are in each method, in Gaussians, with rev-vdW-DF2's vibrations. The atoms condense by their elements' measured enthalpies of sublimation (CRC Handbook, 2000), and a compound forms from its elements in rev-vdW-DF2. It has no spin–orbit coupling, whose lowering of a heavy atom would put deposition further downhill. No rate or simulation uses it. Against the tabulated enthalpies of 12 reductions of gaseous halides and oxides by H₂, the mean absolute error was 0.46 eV (20% of the mean size) in ωB97M-V, 0.55 (23%) in ωB97M(2) and 0.35 (15%) in CCSD(T). So ωB97M-V missed our pass mark (0.5 eV and 15%). On the 26 reactions by which the slabs' methods were checked, the mean absolute error was 0.72 eV (21% of the mean size) in ωB97M-V, 0.85 (25%) in ωB97M(2) and 0.32 (9.4%) in CCSD(T). On the 3 that burn ligands, the mean absolute error was 1.68 eV (2.7% of the mean size) in ωB97M-V, 1.68 (2.7%) in ωB97M(2) and 0.32 (2.1%) in CCSD(T) (on the 1 that gave a value). No scored case had Rh or Ir.", "enthalpy_at_25_°C_eV": {"CCSD(T)": 1.84, "ωB97M-V": 1.41, "ωB97M(2)": 2.31}}}, "doses": [{"dose": "Ru(CO)5", "sum": "Ru(CO)5(g) → Ru(s) + 5 CO(g)", "steps": [{"step": "Ru(CO)5(g) → Ru(CO)5*", "rev-vdW-DF2": [-4.55, 0.0, 3.7, 3.7, 3.6], "r²SCAN+rVV10": [-5.32, 0.0, 3.7, 3.7, 3.6], "optB88-vdW": [-4.32, 0.0, 3.7, 3.7, 3.6], "RPBE": [-2.15, 0.0, 3.7, 3.7, 3.6]}, {"step": "Ru(CO)5* → Ru(CO)4* + CO*, with no saddle by assumption", "note": "Many starts of Ru(CO)5* fell apart as they relaxed on the learned potential PET-MAD, so the simulation lets it split and rejoin with no saddle, beside any path that has one. DFT didn't test that.", "reaction_energy_eV": {"rev-vdW-DF2": -0.22, "r²SCAN+rVV10": -0.18, "optB88-vdW": -0.19, "RPBE": -0.45}}, {"step": "Ru(CO)4* → Ru(CO)3* + CO*", "rev-vdW-DF2": [-0.49, 0.24, 11.0, 11.5, 11.9], "r²SCAN+rVV10": [-0.46, 0.36, 9.8, 10.5, 11.0], "optB88-vdW": [-0.59, 0.1, 12.5, 12.8, 12.9], "RPBE": [-0.72, 0.0, 13.0, 13.1, 13.1], "bonds_at_the_saddle": "Ru–O 2.75 Å", "log10_prefactor": 13.6}, {"step": "Ru(CO)3* → Ru(CO)2* + CO*", "note": "Its top isn't a converged saddle, but is held where a learned potential's was.", "rev-vdW-DF2": [-0.11, 0.21, 11.0, 11.3, 11.6], "r²SCAN+rVV10": [-0.18, 0.24, 10.7, 11.1, 11.4], "optB88-vdW": [-0.08, 0.23, 10.8, 11.2, 11.5], "RPBE": [-0.05, 0.26, 10.4, 10.9, 11.2], "log10_prefactor": 13.2}, {"step": "Ru(CO)2* → Ru(CO)* + CO*", "rev-vdW-DF2": [0.18, 0.41, 9.1, 9.9, 10.5], "r²SCAN+rVV10": [0.25, 0.51, 8.0, 9.0, 9.7], "optB88-vdW": [0.07, 0.33, 10.0, 10.6, 11.1], "RPBE": [-0.23, 0.13, 12.1, 12.4, 12.6], "bonds_at_the_saddle": "Ru–O 3.27 Å", "log10_prefactor": 13.5}, {"step": "Ru(CO)* → Ru* + CO*", "rev-vdW-DF2": [-0.19, 0.27, 10.0, 10.5, 10.9], "r²SCAN+rVV10": [-0.21, 0.27, 9.9, 10.5, 10.8], "optB88-vdW": [-0.22, 0.26, 10.1, 10.5, 10.9], "RPBE": [-0.22, 0.31, 9.6, 10.2, 10.6], "bonds_at_the_saddle": "Ru–C 2.84 Å", "log10_prefactor": 12.9}, {"step": "CO* → CO(g)", "times": "5", "rev-vdW-DF2": [2.03, 2.03, -5.3, -1.7, 0.8], "r²SCAN+rVV10": [2.22, 2.22, -7.3, -3.4, -0.6], "optB88-vdW": [1.99, 1.99, -4.8, -1.3, 1.1], "RPBE": [1.65, 1.65, -1.2, 1.7, 3.7], "log10_prefactor": 16.2}, {"step": "Ru* → Ru(s)", "reaction_energy_eV": {"rev-vdW-DF2": -1.34, "r²SCAN+rVV10": -1.37, "optB88-vdW": -1.26, "RPBE": -1.24}}]}]}, "competing_reactions": {"fastest_steps_of_each_reactant_and_ligand": {"Ru(CO)5*": [{"step": "Ru(CO)5* → Ru(CO)4* + CO*", "rev-vdW-DF2": [-0.22, 0.04, 12.5, 12.6, 12.6], "r²SCAN+rVV10": [-0.18, 0.08, 12.0, 12.2, 12.3], "optB88-vdW": [-0.19, 0.01, 12.8, 12.8, 12.8], "RPBE": [-0.45, 0.0, 13.0, 13.1, 13.1], "bonds_at_the_saddle": "Ru–O 2.89 Å", "log10_prefactor": 12.9}, {"step": "Ru(CO)5* → Ru(CO)5(g)", "rev-vdW-DF2": [4.55, 4.55, -28.8, -20.4, -14.5], "r²SCAN+rVV10": [5.32, 5.32, -37.0, -27.1, -20.2], "optB88-vdW": [4.32, 4.32, -26.4, -18.4, -12.8], "RPBE": [2.15, 2.15, -3.3, 0.7, 3.5], "log10_prefactor": 19.6}], "CH3OH*": [{"step": "CH3OH* → CH3OH(g)", "rev-vdW-DF2": [0.76, 0.76, 8.6, 9.8, 10.7], "r²SCAN+rVV10": [0.92, 0.92, 6.9, 8.5, 9.5], "optB88-vdW": [0.78, 0.78, 8.4, 9.6, 10.5], "RPBE": [0.12, 0.12, 13.0, 13.1, 13.1], "log10_prefactor": 16.5}, {"step": "CH3OH* → CH3O* + H*", "rev-vdW-DF2": [-0.69, 0.74, 7.1, 8.1, 8.8], "r²SCAN+rVV10": [-0.77, 0.8, 6.4, 7.5, 8.3], "optB88-vdW": [-0.65, 0.78, 6.6, 7.7, 8.5], "RPBE": [-0.46, 0.84, 6.0, 7.2, 8.0], "bonds_at_the_saddle": "O–H 1.43 Å", "log10_prefactor": 14.6}, {"step": "CH3OH* → CH2OH* + H*", "rev-vdW-DF2": [-0.25, 0.66, 6.6, 7.5, 8.2], "r²SCAN+rVV10": [-0.35, 0.64, 6.7, 7.6, 8.3], "optB88-vdW": [-0.1, 0.77, 5.3, 6.5, 7.3], "RPBE": [0.07, 0.88, 4.2, 5.5, 6.5], "bonds_at_the_saddle": "C–H 1.50 Å", "log10_prefactor": 13.3}], "CO*": [{"step": "CO* → CO(g)", "values": "as above"}, {"step": "CO* → C* + O*", "rev-vdW-DF2": [-0.25, 2.03, -8.7, -5.1, -2.5], "r²SCAN+rVV10": [-0.44, 2.07, -9.1, -5.4, -2.8], "optB88-vdW": [-0.18, 2.13, -9.8, -5.9, -3.2], "RPBE": [0.21, 2.42, -12.9, -8.5, -5.4], "bonds_at_the_saddle": "C–O 1.77 Å", "log10_prefactor": 12.8}]}, "the_precursor_alone": {"about": "One dose and purge of the precursor on the clean face at 400 °C, in rev-vdW-DF2's simulation.", "gases_given_off_less_taken_up_per_nm2": {"CO(g)": 650000, "Ru(CO)5(g)": -130000}, "left_on_each_nm2": {}, "one_of_its_routes": "Ru(CO)5(g) → Ru(s) + 5 CO(g)", "steps": [{"step": "Ru(CO)5(g) → Ru(CO)5*", "values": "as above"}, {"step": "Ru(CO)5* → Ru(CO)4* + CO*, with no saddle by assumption", "values": "as above"}, {"step": "Ru(CO)4* → Ru(CO)3* + CO*", "values": "as above"}, {"step": "Ru(CO)3* → Ru(CO)2* + CO*", "values": "as above"}, {"step": "Ru(CO)2* → Ru(CO)* + CO*", "values": "as above"}, {"step": "Ru(CO)* → Ru* + CO*", "values": "as above"}, {"step": "CO* → CO(g)", "times": "5", "values": "as above"}, {"step": "Ru* → Ru(s)", "values": "as above"}]}, "by_thermodynamics": {"about": "Each reactant's most favourable overall reaction by itself or with the film, whatever its rate, among the calculated solids and this network's gases, by rev-vdW-DF2's free energy at 300 °C.", "Ru(CO)5": {"reaction": "Ru(CO)5(g) → Ru(s) + 5/2 C(s) + 5/2 CO2(g)", "electronic energy, and free energy at 200, 300 and 400 °C with each gas at 1 bar, in eV": {"rev-vdW-DF2": [-2.92, -3.33, -3.42, -3.5], "r²SCAN+rVV10": [-3.01, -3.42, -3.51, -3.6], "optB88-vdW": [-2.74, -3.15, -3.24, -3.33], "RPBE": [-2.17, -2.57, -2.67, -2.75]}, "agreement": "The functionals agree on the sign at 300 °C, where they differ by up to 0.84 eV, or 26% of its mean size."}, "CH3OH": {"reaction": "CH3OH(g) → 1/4 CO2(g) + 3/4 CH4(g) + 1/2 H2O(g)", "electronic energy, and free energy at 200, 300 and 400 °C with each gas at 1 bar, in eV": {"rev-vdW-DF2": [-0.68, -0.99, -1.04, -1.09], "r²SCAN+rVV10": [-0.7, -1.01, -1.06, -1.11], "optB88-vdW": [-0.68, -0.99, -1.04, -1.1], "RPBE": [-0.78, -1.09, -1.15, -1.2]}, "agreement": "The functionals agree on the sign at 300 °C, where they differ by up to 0.11 eV, or 10% of its mean size."}}, "decomposition_in_the_gas": {"method": "Single points in Gaussian bases in our DFT code, on PBE0-D3(BJ) structures, for the single steps that a search with the learned potential OrbMol-v2 found likeliest. Saddles have transition-state theory's rates, and bonds that break without one a ceiling, from rejoining at every collision. The rates are for 10 Pa of the vapour in 100 Pa of N2, and are forward ones alone, so less is lost where the products rejoin. Surfaces, chains and routes of several steps aren't counted, and can be far faster. Against 5 measured rates of silanes' and aluminium alkyls' eliminations at high pressure, the rates were off by a mean factor of 18.1 in ωB97M-V, 19.8 in PBE0-D3(BJ) and 86.0 in r²SCAN-D4. As free-energy barriers, in ωB97M-V, 8 differences between them of over 0.2 eV (0.68 on average) were 29% off, and 100% had the right sign. So ωB97M-V missed our pass mark (tenfold, with differences under 50% off and 85% right in sign). No transition metal's rate was checked, nor the slowing at low pressure. These rates aren't in the simulation.", "Ru(CO)5": {"fastest_at_400_°C": "Ru(CO)5 → Ru(CO)4 + CO", "log10 of a ceiling on the calculated channels' forward rate per second at 200, 300 and 400 °C": {"ωB97M-V": [3.6, 5.0, 5.8], "PBE0-D3(BJ)": [2.6, 4.4, 5.4], "r²SCAN-D4": [2.2, 4.2, 5.2], "ωB97M(2)": [2.8, 4.5, 5.4], "CCSD(T)": [3.7, 5.1, 5.8]}}, "CH3OH": {"fastest_at_400_°C": "CH3OH → CH3 + OH", "log10 of a ceiling on the calculated channels' forward rate per second at 200, 300 and 400 °C": {"ωB97M-V": [-27.2, -20.1, -15.0], "PBE0-D3(BJ)": [-26.3, -19.3, -14.4], "r²SCAN-D4": [-24.5, -17.9, -13.2], "ωB97M(2)": [-27.5, -20.3, -15.2], "CCSD(T)": [-26.8, -19.7, -14.8]}}}}, "simulated_growth": {"about": "Simulated every 25 °C. Growth is the metal's atoms a nm² in the last cycle, and counts from 0.15. It's unlimited, as in chemical vapour deposition, if it's over 30 or if a dose of the precursor by itself still deposits over a quarter as much after 200 to 1,900 s of it, on the shared steps, which lack any traps or routes that this cycle's add. That deposit may then still be changing, by tenfold or more. What one reactant deposits otherwise is named at about that share, and etching is a net loss of the metal. Such rates assume an endless supply of gas. Self-limited growth needn't be saturated, since the cycle may clear the residues that stop a reactant by itself. A window is where growth is self-limited, the metal's share of the deposit is within 9 at.% of the film's, the precursor doesn't go on depositing with its residues, and no foreign solid is named. One is named only if it's favoured at the end of every dose (in unlimited growth, of the precursor's), among the elements and the incomplete set of compounds, nearly all binary, that were calculated. The face also has to hold over one atom a nm² of each of its foreign elements, even if only in whole ligands, so a solid may be favoured within a window too. Of several, the one that gains most for each of its atoms is named, though another may be more stable. All four functionals put every checked deposition from a halide, a carbonyl or RuO4 too far uphill, by about half of its enthalpy's mean size, so a lack of growth, or etching, may be false even where they agree.", "doubt": "The precursor's carbon has no sink in the model's main runs, so any that stays shuts the face, and limits the growth by assumption. A lack of deposition by the precursor alone, or a window's upper end, is therefore no sign that it's stable. In the other limit, if its carbon can also become graphite with no barrier, which may be too easy, the precursor alone first goes on depositing at 75 °C in rev-vdW-DF2. Only bare C atoms and chains become graphite, so any other fragments can jam the face, and delay that by over 100 K.", "rev-vdW-DF2": {"outcomes": {"50 °C": "no growth of Ru", "75 °C": "unlimited growth", "100 to 650 °C": "unlimited growth, with solid C favoured"}, "°C": [100, 150, 200, 250, 300, 350, 400], "Ru in a cycle": [3.2, 57, 1400, 13000, 65000, 75000, 130000], "Ru from the precursor alone, with no sink for its carbon": [3.2, 57, 1500, 20000, 130000, 140000, 130000], "Ru from the precursor alone, if its residues can form solids, and its carbon graphite, with no barrier": [3.2, 57, 1500, 20000, 130000, 140000, 130000], "still_changing_in_the_last_cycle": "250 to 375 °C", "C left in broken ligands by its first dose": [0, 0, 0, 0, 0, 0, 0], "at_50_°C_where_the_cycles_give_no_growth": {"left_on_each_nm2": {"Ru(CO)5*": 2.6, "CO*": 1.4, "Ru(CO)4*": 0.085}, "most_limiting_step": "CO* → CO(g), in the dose and purge of Ru(CO)5. Its barrier on the bare face is 2.03 eV. Made ten times faster both ways, it raises the growth a few cycles later from 0.097 to 0.29, the most of 4 tried that pile up no residue. Over the last 20 of 200 more cycles the mean growth is 0.29 with that haste, and 0.097 without."}}, "r²SCAN+rVV10": {"outcomes": {"50 °C": "no growth of Ru", "75 °C": "no growth of Ru, with solid C favoured", "100 to 650 °C": "unlimited growth, with solid C favoured"}, "°C": [100, 150, 200, 250, 300, 350, 400], "Ru in a cycle": [0.16, 5.2, 99, 1800, 14000, 36000, 79000], "Ru from the precursor alone, with no sink for its carbon": [0.066, 5.2, 100, 2000, 22000, 130000, 130000], "Ru from the precursor alone, if its residues can form solids, and its carbon graphite, with no barrier": [0.066, 5.2, 100, 2000, 22000, 130000, 130000], "still_changing_in_the_last_cycle": "275 to 350 °C", "C left in broken ligands by its first dose": [0, 0, 0, 0, 0, 0, 0.009], "at_75_°C_where_the_cycles_give_no_growth": {"left_on_each_nm2": {"Ru(CO)5*": 3.2, "CO*": 0.065}, "most_limiting_step": "CO* → CO(g), in the dose and purge of Ru(CO)5. Its barrier on the bare face is 2.22 eV. Made ten times faster both ways, it raises the growth a few cycles later from 0.017 to 0.047, the most of 5 tried that pile up no residue. Over the last 20 of 200 more cycles the mean growth is 0.047 with that haste, and 0.017 without."}}, "optB88-vdW": {"outcomes": {"50 °C": "unlimited growth", "75 to 650 °C": "unlimited growth, with solid C favoured"}, "°C": [100, 150, 200, 250, 300, 350, 400], "Ru in a cycle": [5.5, 210, 4400, 33000, 140000, 140000, 130000], "Ru from the precursor alone, with no sink for its carbon": [5.5, 210, 4700, 50000, 140000, 140000, 130000], "Ru from the precursor alone, if its residues can form solids, and its carbon graphite, with no barrier": [5.5, 210, 4700, 50000, 140000, 140000, 130000], "still_changing_in_the_last_cycle": "225 °C", "C left in broken ligands by its first dose": [0, 0, 0, 0, 0, 0, 0]}, "RPBE": {"outcomes": {"50 to 175 °C": "unlimited growth", "200 to 525 °C": "unlimited growth, with solid C favoured", "550 to 650 °C": "unlimited growth"}, "°C": [100, 150, 200, 250, 300, 350, 400], "Ru in a cycle": [770, 15000, 130000, 150000, 140000, 140000, 130000], "Ru from the precursor alone, with no sink for its carbon": [770, 15000, 130000, 150000, 140000, 140000, 130000], "Ru from the precursor alone, if its residues can form solids, and its carbon graphite, with no barrier": [770, 15000, 130000, 150000, 140000, 140000, 130000], "C left in broken ligands by its first dose": [0, 0, 0, 0, 0, 0, 0]}, "rev-vdW-DF2, if every adsorbate crowds every other": {"50 °C": "no growth of Ru", "75 °C": "unlimited growth", "100 to 650 °C": "unlimited growth, with solid C favoured"}}, "one_simulated_cycle": {"about": "Cycle 34 of rev-vdW-DF2's simulation at 75 °C, on each nm². Only the largest amounts are given.", "doses": [{"dose": "Ru(CO)5", "gases_given_off_less_taken_up": {"CO(g)": 4.7, "Ru(CO)5(g)": -1.1}, "left_after_its_purge": {"CO*": 3.0, "Ru(CO)5*": 2.1, "Ru(CO)4*": 0.13}}, {"dose": "CH3OH", "gases_given_off_less_taken_up": {"CO(g)": 0.62, "Ru(CO)5(g)": 0.038}, "left_after_its_purge": {"CO*": 5.0, "Ru(CO)5*": 1.5, "Ru(CO)4*": 0.14}}]}, "simulated_window_up_to_400_°C": {"rev-vdW-DF2": "none", "r²SCAN+rVV10": "none", "optB88-vdW": "none", "RPBE": "none", "agreement": "No functional has one.", "rev-vdW-DF2, if every adsorbate crowds every other": "none", "solids_within_a_cycle": "At 75 °C rev-vdW-DF2 favours solid C after CH3OH, by 0.17 eV an atom. The model keeps such atoms on top, for another dose to remove, so a real film may be less pure, or that solid."}}